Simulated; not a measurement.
{"series": "The residual resistivity of amorphous Ru–Al–O with Ru:Al about 2:3", "what_changes": "the share of O", "about": "These values are gathered from the members' own records, and the series may have further members that aren't given here. A pair of members is compared in the methods that have both. The methods disagree on it if two put it in opposite orders, each by more than any stated margin, and it's otherwise too close to tell if one is within that margin. Signs are counted likewise. A percentage is null where the mean size is within the margin. Agreement between methods doesn't show that they're right.", "quantities": [{"quantity": "the residual resistivity, in µΩ·cm", "methods_and_checks": ["The Kubo–Greenwood formula on plane-wave DFT in VASP, with our own extrapolation from an added scattering rate η to none, in three glasses of about 140 atoms that a learned potential quenched, with their atoms at rest after relaxations by a learned potential and then PBEsol. The cells' scatter leaves a value unsure by several per cent or more, in all the methods alike, so close members' order is unsure. We haven't tested the size of the glass's cell, or the speed of its quench. This method missed its lab check on glasses. r²SCAN (or PBEsol, for one with moments) was off by a factor of 1.5 on average, where our limit for passing is 1.35, against the measured resistivities of 14 amorphous alloys of transition metals with Si, Al or N. It was too low for 12 of them, and sevenfold too low for the richest in Si. It also put two of Ti with Si in the wrong order, among three pairs that differ only in composition. All were of two elements, only one had N, and none had Cu, Ru, Rh, Ir, B, C, O or two transition metals."], "members": [{"member": "10.0 at.% O", "note": "Above about 300 µΩ·cm, localisation and the functionals' too small gaps matter, so the true value may be far higher. Its elements have begun to part, on the scale of the whole cell, so the value may depend on the cell's size.", "r²SCAN": 346.0, "PBEsol": 318.0, "LDA": 315.0}, {"member": "25.0 at.% O", "note": "Above about 300 µΩ·cm, localisation and the functionals' too small gaps matter, so the true value may be far higher. Its elements have begun to part, on the scale of the whole cell, so the value may depend on the cell's size.", "r²SCAN": 435.0, "PBEsol": 407.0, "LDA": 403.0}], "agreement": {"margin": 10.0, "all methods": {"on_each_member's_sign": {"agree": 2, "disagree": 0}, "on_each_pair's_order": {"agree": 1, "disagree": 0}}, "PBEsol against r²SCAN": {"on_each_member's_sign": {"agree": 2, "disagree": 0}, "on_each_pair's_order": {"agree": 1, "disagree": 0}, "mean_difference": -28.0, "mean_absolute_difference_as_percent_of_the_mean_size": 7.2, "mean_absolute_difference_in_changes_between_members_as_percent_of_their_mean_size": 0.0}, "LDA against r²SCAN": {"on_each_member's_sign": {"agree": 2, "disagree": 0}, "on_each_pair's_order": {"agree": 1, "disagree": 0}, "mean_difference": -31.5, "mean_absolute_difference_as_percent_of_the_mean_size": 8.1, "mean_absolute_difference_in_changes_between_members_as_percent_of_their_mean_size": 1.1}}}]}